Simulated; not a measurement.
{"formula": "Li6NBr3", "space_group": "P2_1/c", "property": "orbital make-up of the electronic states", "method": {"name": "r²SCAN, with Löwdin's projections of the states", "program": "our DFT code", "known_error": "In our tests on 61 crystals, our DFT code and VASP agreed within 0.05 eV on a centre and 1 point on a share nine times in ten, but another choice of orbitals often changes a share by 10 to 60% of itself, and typically moves a centre by 0.1 eV, or by 0.3 for an early metal's d and 0.7 for a metal's p."}, "notes": ["Our DFT code projects the states on free atoms' orbitals, made orthogonal by Löwdin's method, and our own script averages over energy, so counts and shares are approximate.", "A shell's centre is the mean energy of the middle 80% of its filled states, over all its element's atoms, and its marks are the means around their 10% and 90% points. Its count includes its share of the bonds, so a formally empty shell has one too.", "What a shell has below the lowest energy that is counted, as in the 2s bands of N, O and F, is left out, so its count can be short.", "Energies are from the valence-band top, and states are counted down to −12 eV. A shell may have gaps between its marks, so its centre is a mean and needn't be a level. Weight in a distant band can pull a mark far out, and the centre too.", "The shares of the highest filled and the lowest empty state are means over any states that are degenerate with them. Those within 0.3 eV can differ, since a flatter band nearby can outweigh that state.", "These states are calculated without spin–orbit coupling, which would split Br 4p.", "The remaining notes are on the crystal's structure and ground state.", "A real form can lie above another if it is made at high pressure or temperature. DFT can also misrank two forms, as r²SCAN puts rutile above anatase, and hcp Co above bcc.", "The gap in r²SCAN is typically 20 to 30% too narrow, by our tests."], "caution": "Some of these results are doubtful; see the notes after them.", "structure": {"cell": {"a": 6.197, "b": 6.34, "c": 10.933, "beta": 124.35}, "sites": [["Li", "4e", 0.0793, 0.2359, 0.9207], ["Li", "4e", 0.2308, 0.6611, 0.4727], ["Li", "4e", 0.2909, 0.0768, 0.1953], ["N", "2a", 0, 0, 0], ["Br", "2d", 0.5, 0, 0.5], ["Br", "4e", 0.256, 0.0192, 0.7607]], "relaxed_in": "r²SCAN", "starting_structure": "a calculated one from the Materials Project"}, "values": {"filled_shells": {"N 2p": {"electrons_per_atom": 5.1, "centre_eV": -0.19, "lower_mark_eV": -0.3, "upper_mark_eV": -0.1}, "Br 4p": {"electrons_per_atom": 5.7, "centre_eV": -3.65, "lower_mark_eV": -4.6, "upper_mark_eV": -2.9}}, "shares_within_0.3_eV_of_the_valence_band_top_percent": {"N 2p": 82, "Br 4p": 4, "the rest": 13}, "shares_within_0.3_eV_of_the_conduction_band_bottom_percent": {"Br 4p": 2, "N 2p": 2, "the rest": 96}, "shares_of_the_highest_filled_state_percent": {"N 2p": 83, "Br 4p": 6, "the rest": 10}, "shares_of_the_lowest_empty_state_percent": {"the rest": 100}}, "ground_state": {"method": "r²SCAN", "program": "our DFT code", "energy_above_hull_meV_per_atom": 17, "magnetic_order": "none"}, "notes_on_the_results": {"notes": ["The rest of the states lies in shells that aren't named, such as most elements' outer s, or in no orbital, as between the atoms. At the conduction-band bottom it is so large that the named shells are a poor description. Most metals' empty p shells aren't projected on, so their neighbours' counts and shares take in part of that weight.", "The remaining notes are on the crystal's structure and ground state.", "Another structure of this formula, one from the Materials Project in space group Ibca, lies 9 meV per atom below the crystal."]}, "run_times": {"this_property": ["Our DFT code, r²SCAN single point with density of states (20 atoms, 48 k-points, 486-point k-mesh for the density of states): 27 s on 16 vCPUs (AMD EPYC)."]}}